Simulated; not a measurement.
{"formula": "BaSr2GaO4F", "space_group": "I4/mcm", "property": "surface energy and band edges", "of": {"face": "(1 0 1)", "termination": "half a plane of O2F, with Sr at 0.99 Å beneath it as cut"}, "method": {"name": "r²SCAN on a slab, with HSE06 for the band edges that are marked so", "program": "dft", "known_error": "In our tests on ten faces, ionisation energies were on average 0.4 eV off in HSE06 and 0.8 in r²SCAN, and up to 1.1 and 1.7 too low (MgO), and seven faces' affinities 0.3 and 0.4 eV off on average, and up to 0.9 and 1.2; the surface energy is untested."}, "notes": ["The band edges are the crystal's own, and leave out the face's states in the gap.", "The cut leaves half of one plane on each side, and a face that ends in a whole plane can have very different values.", "The cut breaks 13.0 Sr–O (2.46 to 2.70 Å), 8.7 Ba–O (2.93 Å), 4.3 Sr–F (2.57 Å) and 2.2 Ba–F (2.86 Å) bonds per nm², for the two new faces together.", "The slab is bare and stoichiometric. A learned potential (PET-OMat) chose its cut and starting positions, from which r²SCAN relaxed it, with its middle held. A reconstruction may have been missed.", "The remaining notes are on the crystal's structure and ground state.", "The gap in r²SCAN is typically 20 to 30% too narrow, by our tests."], "structure": {"cell": {"a": 6.904, "c": 11.427}, "sites": [["Ba", "4a", 0, 0, 0.25], ["Sr", "8h", 0.1676, 0.6676, 0], ["Ga", "4b", 0, 0.5, 0.25], ["O", "16l", 0.1432, 0.6432, 0.3577], ["F", "4c", 0, 0, 0]], "relaxed_in": "r²SCAN", "starting_structure": "a calculated one from the Materials Cloud three-dimensional crystals database, as copied in the data set Massive Atomic Diversity", "slab": {"atoms": 108, "thickness_A": 17.7, "surface_cell": {"a": 7.51, "b": 12.32, "gamma": 95.5}}}, "values": {"surface_energy_J_per_m2": 0.96, "ionisation_energy_eV": 5.53, "electron_affinity_eV": 0.75, "ionisation_energy_hse06_eV": 6.27, "electron_affinity_hse06_eV": 0.53, "gap_at_face_eV": 3.4, "filled_surface_states_above_valence_top_eV": 0.42, "empty_surface_states_below_conduction_bottom_eV": 0.97, "tensile_surface_stress_averaged_over_directions_N_per_m": 0.5, "outer_atoms_move_out_from_slab_middle_A": {"F": -0.18, "O": -0.39}}, "ground_state": {"method": "r²SCAN", "program": "dft", "energy_above_hull_meV_per_atom": 0, "magnetic_order": "none"}, "run_times": {"this_property": ["The learned potential PET-OMat, first guess at the structure, which DFT may not use (18 atoms): 8 s on 4 vCPUs (Intel Xeon).", "The learned potential PET-OMat, screening and relaxations of candidate slabs, 3 runs (at most 128 atoms): from 2.2 min (1 face) to 5.3 min (12 faces) on 16 vCPUs, summing to 9.8 min.", "r²SCAN relaxation in a fixed cell, 10 runs (6 k-points, cell with vacuum): from 26 s (54 atoms, 6 steps) to 93 s (108 atoms, 5 steps) on 16 vCPUs (AMD EPYC), summing to 9.0 min.", "r²SCAN single point, 14 runs: from 13 s (36 atoms, 30 k-points) to 61 s (90 atoms, 9 k-points, cell with vacuum) on 16 vCPUs (AMD EPYC), summing to 7.9 min.", "r²SCAN single point, 4 runs: from 22 s (18 atoms, 42 k-points) to 67 s (54 atoms, 4 k-points, cell with vacuum) on 4 vCPUs (AMD EPYC), summing to 3.0 min.", "r²SCAN single point with band energies, 5 runs (cell with vacuum): from 90 s (90 atoms, 6 k-points, bands at 14 k-points) to 2.7 min (108 atoms, 6 k-points, bands at 17 k-points) on 16 vCPUs (AMD EPYC), summing to 10 min.", "r²SCAN single point with band energies (18 atoms, 3×3×3 k-mesh, bands at 1 k-point): 8 s on 4 vCPUs (AMD EPYC).", "HSE06 single point with band energies (18 atoms, 3×3×3 k-mesh, bands at 1 k-point): 26 s on 16 vCPUs (AMD EPYC).", "HSE06 single point (72 atoms, 2 k-points, cell with vacuum): 11 min on 32 vCPUs (AMD EPYC).", "HSE06 single point, 4 runs (54 atoms, 4 k-points, cell with vacuum): 35 to 87 min each on 16 vCPUs (AMD EPYC), summing to 3.9 h.", "Together these used 79 vCPU-hours.", "These runs were for 5 cuts of its faces together."]}}